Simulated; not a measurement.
{"formula": "Tl2SrSnO6", "space_group": "R3", "property": "spin–orbit splittings at the band edges", "method": {"name": "r²SCAN with spin–orbit coupling", "program": "dft", "known_error": "In our tests on 11 semiconductors with no atom heavier than tellurium, r²SCAN's split-off energies were typically 5% under the measured ones (in Carrier and Wei, arXiv:cond-mat/0403409), while its gaps are usually too narrow, and its spin splittings have had only one test against measurement (Sakano et al., arXiv:1205.3005)."}, "notes": ["The bands, and so the gap, were made self-consistent with spin–orbit coupling, with no atom moved.", "Coordinates of k are in the reciprocal axes of the conventional cell.", "The remaining notes are on the crystal's structure and ground state.", "The gap of an oxide of Zn, Cd, In or tetravalent Sn in r²SCAN is often half the real one."], "caution": "Some of these results are doubtful; see the notes after them.", "structure": {"cell": {"a": 5.762, "c": 15.208}, "sites": [["Tl", "3a", 0, 0, 0], ["Tl", "3a", 0, 0, 0.4925], ["Sr", "3a", 0, 0, 0.2206], ["Sn", "3a", 0, 0, 0.7049], ["O", "9b", 0.004, 0.3604, 0.4365], ["O", "9b", 0.0265, 0.7422, 0.6136]], "relaxed_in": "r²SCAN", "starting_structure": "a calculated one from the Alexandria database"}, "values": {"r²SCAN_gap_without_the_coupling_eV": 0.78, "r²SCAN_gap_with_the_coupling_eV": 0.76, "valence_top_at": "near k = (0, 0, 0.25)", "conduction_bottom_at": "Γ", "valence_spin_splitting_meV": 25, "valence_spin_splitting_coefficient_α_eV_Å": 0.13, "conduction_spin_splitting_meV": 0, "conduction_spin_splitting_coefficient_α_eV_Å": 0.11}, "ground_state": {"method": "r²SCAN", "program": "dft", "energy_above_hull_meV_per_atom": 64, "magnetic_order": "none"}, "notes_on_the_results": {"notes": ["r²SCAN's gap with the coupling, 0.76 eV, is well under HSE06's with spin–orbit coupling, 1.47, which can make the spin splittings many times too large.", "Without the coupling, neither edge is a threefold level that lies clear of the other bands, so no split-off energy is given.", "Spins at the valence edge: the band's two branches lie 25 meV apart. The edge lies 0.103 Å⁻¹ from Γ, where time reversal makes them meet, and 9.5 meV higher than the band there. Near Γ they part by 2αk, with a linear coefficient α of 0.13 eV Å along [0 0 1] and next to nothing across it. The spins keep mostly to one axis, along [0 0 1]. Their component along it makes up 100% of their squared length, with each direction of k weighted by its splitting squared. But the spin–orbit field that splits the branches keeps less to one axis than the spins do, since they follow it more fully along some axes than along others. The field's share, which is the largest α² over the sum of α² along α's three principal axes, is 96%, and counts as the overall share. Rashba's pattern makes up 0% of the spins' squared length, with the same weights.", "Spins at the conduction edge: the band's two branches lie within 1 meV of each other. Near Γ they part by 2αk, with a linear coefficient α of 0.11 eV Å across [0 0 1] and next to nothing along it. The spins circle round the point at right angles to k, in Rashba's pattern. Their component along any one axis makes up at most 50% of their squared length, with each direction of k weighted by its splitting squared. Rashba's pattern makes up 100% of the spins' squared length, with the same weights."]}, "run_times": {"this_property": ["r²SCAN+SOC single point with band energies (10 atoms, 100 k-points, with a search for the band edges over many further k-points): 20 s on 16 vCPUs (Intel Xeon)."]}}